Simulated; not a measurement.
{"formula": "Sr2Ni3RhGe4", "space_group": "P-4m2", "property": "magnetic moments under pressure", "method": {"name": "r²SCAN, from cells of slightly less and more volume with the shape and atoms relaxed, at 0 K", "program": "dft", "known_error": "In our tests of r²SCAN on three strongly magnetic metals, the net moment's fall with pressure was within 12% of the measured one in two of them, but three times too small in YFe₂, and in 29 crystals whose d ln m/d ln V was 1 or more, another meta-GGA found no magnetic order in half, and typically differed by a factor of two in the rest."}, "caution": "The crystal's structure or ground state is in some doubt; see the notes after the results.", "structure": {"cell": {"a": 4.169, "c": 10.093}, "sites": [["Sr", "2g", 0, 0.5, 0.2552], ["Ni", "1a", 0, 0, 0], ["Ni", "2g", 0, 0.5, 0.6217], ["Rh", "1b", 0.5, 0.5, 0], ["Ge", "1c", 0.5, 0.5, 0.5], ["Ge", "1d", 0, 0, 0.5], ["Ge", "2g", 0, 0.5, 0.8711]], "relaxed_in": "r²SCAN", "starting_structure": "a calculated one from the Alexandria database"}, "values": {"log_moment_slope_with_log_volume": null, "hydrostatic_bulk_modulus_GPa": 96.0}, "ground_state": {"method": "r²SCAN", "program": "dft", "energy_above_hull_meV_per_atom": 51, "magnetic_order": "ferromagnetic", "kind_of_order_is_decided_in_this_method": false}, "notes_on_the_results": {"notes": ["With 2% less and more volume (steps of 0.02 in ln V), and the shape and atoms relaxed, in the same magnetic order, the pressure changes by +2.03 and −1.81 GPa, which is a bulk modulus of 96.0 GPa. Each 1% of volume changes a by 0.35% and c by 0.31%.", "The moments are too weak for a slope, at 0.047 μB per atom. From the squeezed cell to the stretched one, the integral of the spin density's size is 0.042, 0.047 and 0.054 μB per atom.", "The remaining notes are on the crystal's structure and ground state.", "The magnetic order is undecided, since the lowest states are too close to rank with confidence. DFT often gives a metal weak moments that the real one lacks, so this one's may not be real."]}, "run_times": {"this_property": ["r²SCAN relaxation in a fixed cell, 7 runs (10 atoms, 486 k-points, spin-polarised): from 34 s to 1.8 min (both of those: 2 steps) on 16 vCPUs, summing to 6.8 min."]}}